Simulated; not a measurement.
{"step": "Al(N(CH3)2)3* → Al(N(CH3)2)2* + N(CH3)2*", "covered_by": "Cu*, 40 in the cell, or 21.9 a nm²", "face": "θ-CuAl₂(001)", "about": "Part of a network of reactions for the thermal atomic layer deposition of CuAl2 on itself. The slab was cut from the crystal at rev-vdW-DF2's lattice (a = 6.044, c = 4.870 Å), and is 7.1 Å thick, with its lowest 55% of atoms held and Al outermost. In rev-vdW-DF2 it had the lowest surface energy of 29 endings of 9 low-index faces that aren't polar, each in its smallest cell, at chemical potentials midway between those of the film's equilibria with its two neighbouring solids. In rev-vdW-DF2's tests of this slab with Cl, CO and an adatom, a finer k-mesh than the energies' moved an energy of adsorption by up to 0.07 eV (5.8%), a wider cell (where the site was the same) by 0.02 eV (1.8%), and more held layers by 0.10 eV (8.0%), where the percentages are of those energies' mean size. The film is taken to be this form of the crystal, though it may grow in another, or be amorphous.", "method": "Plane-wave PAW DFT in our DFT code. rev-vdW-DF2 made the structures and vibrations, from starts that learned potentials proposed, and r²SCAN+rVV10, optB88-vdW and RPBE are single points on those structures. optB88-vdW is close kin to rev-vdW-DF2, so their agreement shows little. RPBE has no dispersion, so it binds large fragments too weakly, to the slab and to each other. A star marks what is adsorbed. Energies are electronic, with no zero-point energy unless they say so. PET-MAD ran with D3 dispersion. The slab is Al80Cu30, with its lowest 60 atoms held, in a cell of 1.83 nm² by 27.5 Å, with a dipole correction. Its k-mesh is 2×2 shifted for structures and 3×3 for energies, which are extrapolated from a Gaussian smearing of 0.2 eV. Each energy had a search for lower electronic states. rev-vdW-DF2's also tested for a magnet, and the other methods have spin only where it found one. In a bond or a structure the slab's atoms are marked (s) and the layer's (l), and z is from the slab's highest atom under the layer alone. Atoms count as bonded within 1.22 times the sum of their covalent radii plus 0.1 Å, and hollows of different stacking aren't told apart. Wavenumbers are with the slab held still, so by the reduced mass the stretch of a bond to one of its atoms is too low, by up to about half where that atom is much the lighter. The layer is held still too, so the stretch of a heavy atom's bond to one of its light atoms can be several times too low. The layer serves as the surface. Its atoms stay near their places in the lowest arrangement found in which all touch the slab, and none of the slab's moves by over about 1.8 Å. Each energy is taken against that layer alone. Whatever the equation names is added to the whole layer. Whether such a layer would form, or last at a process's temperature, isn't tested here. Each reactant and product is at its lowest found, in a cell of its own with the whole layer.", "the_layer_alone_in_rev-vdW-DF2": {"copies_by_their_bonds": {"Cu to 1 Al": 15, "Cu to 4 Al": 12, "Cu to 6 Al and 2 Cu": 3, "Cu to 2 Al": 3, "Cu to 3 Al and 1 Cu": 2, "Cu to 3 Al": 2, "Cu to 7 Al and 2 Cu": 1, "Cu to 6 Al and 1 Cu": 1, "Cu to 6 Al": 1}, "contacts_of_bonding_length_between_copies": {"Cu–Cu": 100}, "it_rebuilds_the_face": "It moves atoms of the slab by up to about 1.6 Å."}, "search": "The learned potential PET-MAD began 18 scans and 40 guesses with the bonds half made, and refined the lowest. DFT tried 3 of its lowest paths, and a lower one may exist. Moves between sites are taken to be faster than the step.", "known_errors": ["Against 15 barriers of small molecules on Ru, Rh, Ir and NiAl, derived from measurements (three are those of functionals that match molecular beams, one of them RPBE), the mean absolute error was 0.41 eV (46% of the mean size) in rev-vdW-DF2, 0.50 (55%) in r²SCAN+rVV10, 0.35 (39%) in optB88-vdW and 0.16 (18%) in RPBE. On average rev-vdW-DF2 put the 7 from the gas 0.56 eV (77%) too low, the 5 splittings on the surface 0.29 eV (31%) too low and the 3 recombinations 0.28 eV (22%) too high. In rev-vdW-DF2, 29 differences between them of over 0.2 eV (0.87 on average) were 58% off, and 86% had the right sign. So rev-vdW-DF2 missed our pass mark (0.2 eV and 25%, with differences under 50% off and 85% right in sign). RPBE met it. Trends between faces are barely tested. No measured case had a halogen, a precursor or a large ligand, or was on Mo or a silicide.", "In all 26 whole reactions that were checked against tabulated enthalpies (of metal halides, carbonyls and RuO₄), all four methods put the way from the gaseous precursor to the film too far uphill, by a mean 1.6 to 1.9 eV a molecule (47% to 57% of the mean size). Their spread doesn't show this error, and how it's shared among the steps is unknown.", "That check is of clean faces. Among spectators only two values were checked, water's binding among O on Ru and CO's barrier to burning among O on Rh (with 0.44 of a layer, against the measured 0.5), and the mean absolute error was 0.18 eV (20% of the mean size) in rev-vdW-DF2, 0.33 (37%) in r²SCAN+rVV10, 0.18 (21%) in optB88-vdW and 0.27 (30%) in RPBE. These are too few for a pass.", "A lower arrangement may exist. A fragment that is no step's reactant has seldom had such a start.", "Of 161 random states and tops on covered faces, a search twice as long from another seed found one lower by over 0.1 eV for 29 (18%), by 1.12 eV at most, and only a higher one for 25. It found one for 1 of the 2 that had none.", "In 14 random cases with no spin in the narrower cells, VASP's r²SCAN+rVV10 gave the saddles' heights over their two ends within 0.008 eV of this program's on average (1.0% of their mean size), and 0.04 eV at worst."], "outcome": "The top is a saddle that was converged on DFT's forces, with a negative curvature along its mode. DFT relaxations from its two sides gave the structures before and after it. Those could stop at 0.05 eV/Å, so either may be a shelf and no true minimum.", "top_above_the_reactants_eV": {"covered": {"rev-vdW-DF2": 0.71, "r²SCAN+rVV10": 0.69, "optB88-vdW": 0.77, "RPBE": 0.77, "range": "0.08 eV, 11% of their mean size (0.08 eV without RPBE)"}, "clean": {"rev-vdW-DF2": 0.87, "r²SCAN+rVV10": 1.09, "optB88-vdW": 0.84, "RPBE": 0.59}}, "top_above_the_free_molecule_eV": {"covered": {"rev-vdW-DF2": -2.26, "r²SCAN+rVV10": -2.89, "optB88-vdW": -2.29, "RPBE": -0.2, "range": "2.69 eV, 141% of their mean size (0.63 eV without RPBE)", "signs": "agree"}, "clean": {"rev-vdW-DF2": -1.82, "r²SCAN+rVV10": -1.83, "optB88-vdW": -1.95, "RPBE": -0.48}}, "rise_of_the_top_from_the_clean_face_eV": {"rev-vdW-DF2": -0.45, "r²SCAN+rVV10": -1.06, "optB88-vdW": -0.34, "RPBE": 0.28, "range": "1.34 eV, 252% of their mean size (0.72 eV without RPBE)", "signs": "differ, but only by RPBE's"}, "rates": {"about": "By transition-state theory, at kT/h over the highest in free energy of the top and the two sides, with no tunnelling, diffusion or count of equivalent paths. Where two fragments meet, a constant is per site, and is to be multiplied by both coverages. The adsorbate's atoms vibrate harmonically on a rigid slab, with imaginary modes and those under 50 cm⁻¹ raised to that, which understates the entropy of what is loosely bound. They leave out the layer's own vibrations and the entropy of its arrangements. The products apart have no energy here, so no rise to them is counted.", "°C": [200, 300, 400], "forward": {"rev-vdW-DF2_zero_point_change_to_the_top_eV": -0.05, "rev-vdW-DF2_prefactor_over_the_top_at_300_°C_per_s": "6.9e+12", "log10_rate_constant_per_s": {"rev-vdW-DF2": [5.7, 7.0, 7.9], "r²SCAN+rVV10": [6.0, 7.2, 8.1], "optB88-vdW": [5.1, 6.5, 7.5], "RPBE": [5.1, 6.5, 7.5], "range": [0.9, 0.7, 0.6], "range_without_RPBE": [0.9, 0.7, 0.6]}}, "from_the_gas": {"about": "Of an ideal gas that is trapped at every collision, and then either leaves or takes this step, on 15 sites a nm².", "collisions_per_site_and_s_at_10_Pa": [6400.0, 5800.0, 5400.0], "log10_chance_per_collision": {"rev-vdW-DF2": [0.0, 0.0, 0.0], "r²SCAN+rVV10": [0.0, 0.0, 0.0], "optB88-vdW": [0.0, 0.0, 0.0], "RPBE": [-5.7, -5.9, -6.0], "range": [5.7, 5.9, 6.0], "range_without_RPBE": [0.0, 0.0, 0.0]}}}, "in_rev-vdW-DF2": {"apart": {"Al(N(CH3)2)3*": "Al to 4 Cu; N to 1 Cu (×3)"}, "along_the_path": {"before": {"eV_against_the_top_on_the_structures_mesh": -0.73, "parting_Al1–N24_Å": 1.92, "bonded": "Al to 4 Cu; N to 1 Cu (×3)"}, "top": {"eV_against_the_top_on_the_structures_mesh": 0.0, "parting_Al1–N24_Å": 2.69, "bonded": "Al to 4 Cu; N to 1 Cu (×2); N to 2 Cu"}, "after": {"eV_against_the_top_on_the_structures_mesh": -0.2, "parting_Al1–N24_Å": 3.57, "bonded": "Al to 4 Cu; N to 1 Cu (×2); N to 2 Cu"}}, "at_the_top": {"bonds_to_the_slab_Å": {"Al1–Cu(l)": [2.42, 2.51, 2.63, 2.68], "N6–Cu(l)": [2.1], "N15–Cu(l)": [2.1], "N24–Cu(l)": [2.06, 2.17]}, "own_bonds_Å": {"Al1–N6": 1.92, "C2–N6": 1.48, "N6–C7": 1.47, "Al1–N15": 1.91, "C11–N15": 1.47, "N15–C16": 1.48, "C20–N24": 1.47, "N24–C25": 1.47}, "bader_charge_e": 0.15, "bader_charges_e": {"Al1": 2.04, "C2": 0.29, "N6": -1.32, "C7": 0.32, "C11": 0.31, "N15": -1.33, "C16": 0.31, "C20": 0.31, "N24": -1.08, "C25": 0.31}, "work_function_eV": {"the_layer_alone": 4.73, "with_it": 3.9}, "wavenumbers_cm-1": "160i 59 72 81 103 116 128 151 158 165 190 196 202 209 222 231 240 279 294 305 335 339 362 365 382 395 419 462 526 566 887 903 909 1013 1025 1027 1075 1079 1081 1100 1108 1109 1117 1128 1129 1190 1212 1215 1381 1385 1387 1402 1408 1410 1415 1417 1424 1430 1432 1438 1445 1445 1451 1456 1458 1459 2853 2860 2869 2872 2878 2880 2892 2913 2914 2919 2938 2944 2980 2985 3000 3021 3036 3089", "structure_Å": "Al1 0.00 0.00 3.68; C2 -1.65 -2.19 4.43; H3 -1.07 -2.63 3.61; H4 -2.69 -2.56 4.33; H5 -1.26 -2.56 5.40; N6 -1.63 -0.72 4.38; C7 -2.41 -0.23 5.53; H8 -2.54 0.86 5.50; H9 -1.93 -0.50 6.49; H10 -3.42 -0.68 5.52; C11 2.65 0.24 5.02; H12 2.80 1.13 4.40; H13 2.38 0.56 6.05; H14 3.61 -0.30 5.08; N15 1.62 -0.64 4.44; C16 1.56 -1.88 5.25; H17 0.91 -2.63 4.76; H18 1.18 -1.68 6.27; H19 2.57 -2.32 5.33; C20 -1.18 2.91 4.91; H21 -2.16 2.58 4.51; H22 -1.27 3.99 5.15; H23 -0.97 2.38 5.86; N24 -0.12 2.68 3.92; C25 1.15 3.20 4.47; H26 1.38 2.71 5.43; H27 1.97 3.03 3.76; H28 1.08 4.28 4.66; Cu(l) -0.25 1.79 2.06; Cu(l) 2.13 -1.07 2.45; Cu(l) -0.07 -0.49 1.22; Cu(l) -2.37 -0.06 2.53; Cu(l) -0.74 4.13 2.43"}}, "doubts": ["Some of these results are doubtful; see the notes after them."], "notes_on_the_results": {"doubts": ["Al(N(CH3)2)3* moves distant atoms of the slab or the layer by up to 0.94 Å, so its energy may include a change of the face itself.", "The top moves distant atoms of the slab or the layer by up to 0.89 Å, so its energy may include a change of the face itself.", "The layer itself may not last. In rev-vdW-DF2 a structure of it in which one of the slab's atoms left its site lay 0.98 eV lower, and was set aside."]}, "run_times": ["a search for a fragment's layers with the learned potential PET-MAD (153 atoms): 6,309 s on 16 vCPUs (AMD EPYC).", "anneals by molecular dynamics, and relaxations with a learned potential, and not DFT (150 atoms): 49 s on one shared H100.", "relaxations with a learned potential, and not DFT (150 atoms): 2 s on one shared H100.", "rev-vdW-DF2 relaxation of a slab in our DFT code, 5 runs (150 atoms): 169 to 1,062 s each on 16 vCPUs (AMD EPYC, Intel Xeon).", "a run of our DFT code that needed more memory, 4 runs (150 to 178 atoms): 290 to 968 s each on 16 vCPUs (AMD EPYC, Intel Xeon).", "rev-vdW-DF2 single point on a slab in our DFT code, with a search for lower electronic states, 4 runs (150 to 178 atoms): 179 to 579 s each on 32 vCPUs (AMD EPYC, Intel Xeon).", "a search for a fragment's poses with the learned potential PET-MAD (178 atoms): 3,017 s on 16 vCPUs (Intel Xeon).", "a search for a step's saddles with the learned potential PET-MAD (178 atoms): 2,299 s on 16 vCPUs (AMD EPYC).", "rev-vdW-DF2 search for a saddle and its ends in our DFT code, with the learned potential PET-MAD choosing the steps (178 atoms): 2,138 s on 16 vCPUs (AMD EPYC).", "r²SCAN+rVV10 single point on a slab in our DFT code, with a search for lower electronic states, 3 runs (150 to 178 atoms): 340 to 519 s each on 16 vCPUs (AMD EPYC, Intel Xeon).", "optB88-vdW single point on a slab in our DFT code, with a search for lower electronic states, 3 runs (150 to 178 atoms): 139 to 173 s each on 16 vCPUs (AMD EPYC, Intel Xeon).", "RPBE single point on a slab in our DFT code, with a search for lower electronic states, 3 runs (150 to 178 atoms): 101 to 112 s each on 16 vCPUs (AMD EPYC, Intel Xeon).", "rev-vdW-DF2 single point on a slab in our DFT code, with a search for lower electronic states, 2 runs (150 atoms): 71 to 130 s each on 16 vCPUs (Intel Xeon).", "rev-vdW-DF2 force constants of an adsorbate by finite differences in our DFT code, 5 runs (178 atoms): 1,326 to 5,632 s each on 16 vCPUs (AMD EPYC, Intel Xeon)."]}